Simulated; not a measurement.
{"formula": "La5RuPb3", "space_group": "P6_3/mcm", "property": "plasma frequency and Fermi velocity", "method": {"name": "r²SCAN", "program": "The DFT code and BoltzTraP2 26.3.1", "known_error": "In our tests on 28 metals, its plasma frequencies missed the measured ones by 13% in the median and were mostly too high, most of all in the magnets Fe and FeSn, at 1.7 and 2.6 times the measured."}, "notes": ["BoltzTraP2 interpolated the bands from 1425 irreducible k-points. The sums over the Fermi surface are at 300 K, without spin–orbit coupling. The plasma frequency is Drude's, unscreened. All electrons are taken to have one mean free path λ, which isn't calculated. Correlations that make electrons heavier are left out."], "values": {"plasma_frequency_eV": 1.68, "rms_fermi_velocity_1e5_m_per_s": 1.99, "resistivity_times_mean_free_path_1e-16_ohm_m2": 39.7, "lowest_plasma_frequency_eV": 1.28, "highest_plasma_frequency_eV": 2.29, "resistivity_times_mean_free_path_along_best_axis_1e-16_ohm_m2": 22.2, "resistivity_times_mean_free_path_along_worst_axis_1e-16_ohm_m2": 65.8}, "structure": {"cell": {"a": 9.715, "c": 7.17}, "sites": [["La", "4d", "1/3", "2/3", 0], ["La", "6g", 0.2296, 0, 0.25], ["Ru", "2b", 0, 0, 0], ["Pb", "6g", 0.5894, 0, 0.25]], "relaxed_in": "r²SCAN", "starting_structure": "a calculated one from the Materials Project"}, "ground_state": {"method": "r²SCAN", "program": "dft", "energy_above_hull_meV_per_atom": 52, "magnetic_order": "none"}, "notes_on_the_results": {"notes": ["The plasma frequency is 1.28 eV in the ab plane and 2.29 along c, with a root mean square of 1.68. On their own k-mesh, these sums have 0.89 states per eV and atom at the Fermi level.", "The resistivity times λ is 65.8 × 10⁻¹⁶ Ω m² in the ab plane and 22.2 along c, with a harmonic mean of 39.7."]}, "run_times": {"this_property": ["r²SCAN single point with band energies, 12 runs (18 atoms, 96 k-points): from 19 s (bands at 20 k-points) to 3.0 min (bands at 713 k-points) on 16 vCPUs (AMD EPYC), summing to 15 min.", "BoltzTraP2, band interpolation and Boltzmann transport, 6 runs (18 atoms): from 2 s (11 bands, 20 irreducible k-points) to 21 s (12 bands, 1,425 irreducible k-points) on 4 vCPUs (Intel Xeon), summing to 38 s.", "Together these used 4.1 vCPU-hours."]}}